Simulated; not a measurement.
{"formula": "Ag2AlS3", "space_group": "Imm2", "property": "electric field gradients and quadrupole couplings", "method": {"name": "r²SCAN", "program": "dft", "known_error": "In our tests on 74 crystals, 83 quadrupole couplings of various elements lay typically 10% from the measured ones, and within 25% four times in five, though small ones can be far off."}, "notes": ["The gradients are for atoms at rest. Vzz is the tensor's principal value of largest size. A coupling is the size of eQVzz/h, for the isotope's tabulated quadrupole moment Q (Stone, IAEA, INDC(NDS)-0833, 2021). A site's number counts its element's sites in the structure's order."], "caution": "Some of these results are doubtful; see the notes after them.", "values": {"sites": {"Ag": {"Vzz_1e21_V_per_m2": 4.09, "asymmetry": 0.46}, "Al": {"Vzz_1e21_V_per_m2": -0.84, "asymmetry": 0.31, "Vzz_axis": "along b", "isotope": "27Al", "quadrupole_coupling_size_MHz": 2.98, "highest_NQR_line_MHz": 0.878}, "S1": {"Vzz_1e21_V_per_m2": -3.92, "asymmetry": 0.64, "isotope": "33S", "quadrupole_coupling_size_MHz": 6.57, "highest_NQR_line_MHz": 3.5}, "S2": {"Vzz_1e21_V_per_m2": 4.05, "asymmetry": 0.81, "isotope": "33S", "quadrupole_coupling_size_MHz": 6.79, "highest_NQR_line_MHz": 3.75}}}, "structure": {"cell": {"a": 3.71, "b": 11.72, "c": 5.994}, "sites": [["Ag", "4d", 0, 0.3376, 0], ["Al", "2a", 0, 0, 0.0189], ["S", "2b", 0, 0.5, 0.2958], ["S", "4d", 0, 0.1581, 0.2298]], "relaxed_in": "r²SCAN", "starting_structure": "a calculated one from the Alexandria database"}, "ground_state": {"method": "r²SCAN", "program": "dft", "energy_above_hull_meV_per_atom": 85, "magnetic_order": "none"}, "notes_on_the_results": {"notes": ["By Löwdin's projections, Al's p orbital along the axis of Vzz holds 0.55 electrons, and the two across it 0.53 each on average. These counts move charge from anions to cations, so they compare only between sites with like neighbours, and to about 0.03 electron. In our tests an imbalance of under 0.2 electron followed the gradient poorly.", "At Ag, S1 and S2, a coarser mesh of k-points may change the gradient by up to a quarter, or by 0.04 × 10²¹ V/m² where it is small.", "Where the asymmetry is near 1, Vzz's sign and axis say little."]}, "run_times": {"this_property": ["r²SCAN single point with electric field gradients, 2 runs (6 atoms): 12 s (3,000 k-points) and 17 s (1,536 k-points) on 16 vCPUs.", "r²SCAN single point (6 atoms, 648 k-points): 28 s on 4 vCPUs (Intel Xeon).", "Together these used 9.6 vCPU-minutes."]}}